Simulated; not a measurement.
{"formula": "CsScP2Se4S3", "space_group": "C2", "property": "Bader charges", "method": {"name": "r²SCAN+rVV10, with Bader's analysis of the density", "program": "our DFT code", "known_error": "In our tests on over 100 crystals, our DFT code's and VASP's mean charges of an element differed by 0.01 e in the median, and by about 0.3 e at most, in perchlorates, where our DFT code's match a calculation with all the electrons."}, "notes": ["Sites are numbered by element in the order of the structure's list, and are given only where an element's atoms differ by 0.05 e or more.", "A Bader charge is not an oxidation state: in a salt it's usually smaller, and in an alloy it also counts how the atoms share the space.", "Our own script averages the atoms' charges, and gives any maximum of the density on a bond between two like atoms of a non-metal or metalloid to those atoms.", "The remaining notes are on the crystal's structure and ground state.", "The gap in r²SCAN+rVV10 is typically 20 to 30% too narrow, by our tests."], "values": {"mean_charges_e": {"Cs": 0.85, "Sc": 1.82, "P": 0.99, "Se": -0.56, "S": -0.8}, "charges_of_unlike_sites_e": {"S1": -0.61, "S2": -0.9}, "mean_basin_volumes_Å3": {"Cs": 38.2, "Sc": 10.7, "P": 12.7, "Se": 34.5, "S": 30.1}}, "structure": {"cell": {"a": 9.029, "b": 10.075, "c": 6.777, "beta": 100.34}, "sites": [["Cs", "2a", 0, 0, 0], ["Sc", "2b", 0, 0.5911, 0.5], ["P", "4c", 0.1916, 0.244, 0.5836], ["Se", "4c", 0.1583, 0.6206, 0.203], ["Se", "4c", 0.208, 0.7679, 0.6833], ["S", "2b", 0, 0.1156, 0.5], ["S", "4c", 0.1345, 0.4048, 0.7312]], "relaxed_in": "r²SCAN+rVV10", "starting_structure": "a calculated one from the Open Quantum Materials Database"}, "ground_state": {"method": "r²SCAN+rVV10", "program": "our DFT code", "energy_above_hull_meV_per_atom": 5, "magnetic_order": "none"}, "run_times": {"this_property": ["Our DFT code, r²SCAN+rVV10 single point with Bader charges (11 atoms, 147 k-points): 9 s on 16 vCPUs (AMD EPYC)."]}}